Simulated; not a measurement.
{"formula": "ZrRuIrGa", "space_group": "F-43m", "property": "Mössbauer parameters", "of": {"nucleus": "99Ru"}, "method": {"name": "r²SCAN", "program": "dft", "known_error": "In our tests its isomer shifts missed 11 measured ones by 0.06 mm/s on average, of a range of 1.9."}, "notes": ["The parameters are for atoms at rest. Velocities are for the γ ray of 89.4 keV.", "The isomer shift is against Ru metal, from the density at the nucleus by a straight line that is fitted to the measured shifts of 11 sites. Four of those are complex ions, which we calculated in salts of our own choice.", "The values leave out spin–orbit coupling."], "caution": "The crystal's structure or ground state is in some doubt; see the notes after the results.", "structure": {"cell": {"a": 6.285}, "sites": [["Zr", "4a", 0, 0, 0], ["Ru", "4c", 0.25, 0.25, 0.25], ["Ir", "4d", 0.75, 0.75, 0.75], ["Ga", "4b", 0.5, 0.5, 0.5]], "relaxed_in": "r²SCAN", "starting_structure": "a calculated one from the Open Quantum Materials Database"}, "values": {"sites": {"Ru": {"isomer_shift_mm_per_s": -0.55, "quadrupole_coupling_mm_per_s": 0}}}, "ground_state": {"method": "r²SCAN", "program": "dft", "energy_above_hull_meV_per_atom": 0, "magnetic_order": "none"}, "notes_on_the_results": {"notes": ["By Löwdin's projections, Ru's d orbitals hold 7.49 electrons. These counts move charge from anions to cations, so they compare only between sites with like neighbours, and to about 0.03 electron.", "The remaining notes are on the crystal's structure and ground state.", "The ground state's bands, in r²SCAN, touch or overlap only slightly, and that functional can close a real gap."]}, "run_times": {"this_property": ["r²SCAN single point with electric field gradients, 2 runs (4 atoms): 18 s (19×19×19 k-mesh) and 31 s (25×25×25 k-mesh) on 4 vCPUs (AMD EPYC).", "r²SCAN single point (4 atoms, 15×15×15 k-mesh): 15 s on 4 vCPUs (AMD EPYC).", "Together these used 4.3 vCPU-minutes."]}}